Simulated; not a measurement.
{"series": "Loss of X from Si(NMe2)3X as a radical, in the gas", "what_changes": "the ligand X", "about": "These values are gathered from the members' own records, and the series may have further members that aren't given here. A pair of members is compared in the methods that have both. The methods disagree on it if two put it in opposite orders, each by more than any stated margin, and it's otherwise too close to tell if one is within that margin. Signs are counted likewise. A percentage is null where the mean size is within the margin. Agreement between methods doesn't show that they're right.", "quantities": [{"quantity": "the reaction's enthalpy at 298 K, in kJ/mol", "methods_and_checks": ["Single points, in Gaussian bases, on PBE0-D3(BJ) structures, with shared vibrational and spin–orbit terms. CCSD(T) is in a triple-zeta basis, with MP2's correction to quadruple zeta. A member may never have been made. The check that follows covers only the members that are marked as within it. On 36 measured main-group bond enthalpies (nearly all to H, halogens or alkyls, and none of them to Ga or In), ωB97M-V is off by a mean of 10 kJ/mol (3.1%), and passes the marks that were set beforehand."], "members": [{"member": "SiCp(NMe2)3 (X = Cp)", "ωB97M-V": 328.5, "PBE0-D3(BJ)": 303.7, "r²SCAN-D4": 287.5, "ωB97M(2)": 328.0, "CCSD(T)": 322.8}, {"member": "Si(allyl)(NMe2)3 (X = allyl, allyl)", "note": "The DFT code warned of allyl in CCSD(T) (reference not lowest), so that method's value is less sure.", "ωB97M-V": 329.3, "PBE0-D3(BJ)": 299.7, "r²SCAN-D4": 277.4, "ωB97M(2)": 327.1, "CCSD(T)": 320.5}, {"member": "SiH(NMe2)3 (X = H)", "note": "It's within the check.", "ωB97M-V": 401.0, "PBE0-D3(BJ)": 374.2, "r²SCAN-D4": 371.7, "ωB97M(2)": 397.8, "CCSD(T)": 396.4}, {"member": "SiMe(NMe2)3 (X = Me)", "note": "It's within the check.", "ωB97M-V": 397.6, "PBE0-D3(BJ)": 371.9, "r²SCAN-D4": 351.6, "ωB97M(2)": 393.0, "CCSD(T)": 385.3}, {"member": "SiEt(NMe2)3 (X = Et)", "note": "It's within the check.", "ωB97M-V": 378.3, "PBE0-D3(BJ)": 349.8, "r²SCAN-D4": 329.5, "ωB97M(2)": 375.3, "CCSD(T)": 369.4}, {"member": "Si(nPr)(NMe2)3 (X = nPr, propyl)", "note": "It's within the check.", "ωB97M-V": 381.8, "PBE0-D3(BJ)": 353.1, "r²SCAN-D4": 333.1, "ωB97M(2)": 378.8, "CCSD(T)": 372.9}, {"member": "Si(iPr)(NMe2)3 (X = iPr, isopropyl)", "note": "It's within the check.", "ωB97M-V": 364.0, "PBE0-D3(BJ)": 331.3, "r²SCAN-D4": 311.3, "ωB97M(2)": 362.0, "CCSD(T)": 357.5}, {"member": "Si(nBu)(NMe2)3 (X = nBu, butyl)", "note": "It's within the check.", "ωB97M-V": 382.7, "PBE0-D3(BJ)": 353.9, "r²SCAN-D4": 333.7, "ωB97M(2)": 379.7, "CCSD(T)": 373.8}, {"member": "Si(iBu)(NMe2)3 (X = iBu, isobutyl)", "note": "It's within the check.", "ωB97M-V": 382.7, "PBE0-D3(BJ)": 352.9, "r²SCAN-D4": 332.8, "ωB97M(2)": 378.7, "CCSD(T)": 372.9}, {"member": "Si(tBu)(NMe2)3 (X = tBu, tert-butyl)", "note": "It's within the check.", "ωB97M-V": 342.1, "PBE0-D3(BJ)": 305.9, "r²SCAN-D4": 285.0, "ωB97M(2)": 340.5, "CCSD(T)": 337.3}, {"member": "Si(CH2tBu)(NMe2)3 (X = CH2tBu, neopentyl)", "note": "It's within the check.", "ωB97M-V": 381.2, "PBE0-D3(BJ)": 350.2, "r²SCAN-D4": 329.8, "ωB97M(2)": 375.8, "CCSD(T)": 369.7}, {"member": "Si(CH2SiMe3)(NMe2)3 (X = CH2SiMe3, trimethylsilylmethyl)", "note": "It's within the check.", "ωB97M-V": 400.8, "PBE0-D3(BJ)": 373.8, "r²SCAN-D4": 352.2, "ωB97M(2)": 395.4, "CCSD(T)": 388.8}, {"member": "Si(CH2Ph)(NMe2)3 (X = CH2Ph, benzyl)", "note": "It's within the check.", "ωB97M-V": 348.0, "PBE0-D3(BJ)": 318.6, "r²SCAN-D4": 296.5, "ωB97M(2)": 345.5, "CCSD(T)": 338.2}, {"member": "Si(CF3)(NMe2)3 (X = CF3, trifluoromethyl)", "note": "It's within the check.", "ωB97M-V": 404.6, "PBE0-D3(BJ)": 362.8, "r²SCAN-D4": 353.6, "ωB97M(2)": 396.0, "CCSD(T)": 392.0}, {"member": "Si(vinyl)(NMe2)3 (X = vinyl, vinyl)", "ωB97M-V": 432.1, "PBE0-D3(BJ)": 405.5, "r²SCAN-D4": 385.5, "ωB97M(2)": 429.7, "CCSD(T)": 422.7}, {"member": "SiPh(NMe2)3 (X = Ph)", "ωB97M-V": 443.7, "PBE0-D3(BJ)": 414.8, "r²SCAN-D4": 392.4, "ωB97M(2)": 441.9, "CCSD(T)": 434.2}, {"member": "Si(SiH3)(NMe2)3 (X = SiH3, silyl)", "note": "It's within the check.", "ωB97M-V": 331.3, "PBE0-D3(BJ)": 313.5, "r²SCAN-D4": 295.9, "ωB97M(2)": 325.8, "CCSD(T)": 322.8}, {"member": "Si(SiMe3)(NMe2)3 (X = SiMe3, trimethylsilyl)", "note": "It's within the check.", "ωB97M-V": 338.8, "PBE0-D3(BJ)": 315.5, "r²SCAN-D4": 296.8, "ωB97M(2)": 331.1, "CCSD(T)": 329.7}, {"member": "Si(SiCl3)(NMe2)3 (X = SiCl3, trichlorosilyl)", "note": "It's within the check.", "ωB97M-V": 360.5, "PBE0-D3(BJ)": 339.3, "r²SCAN-D4": 318.6, "ωB97M(2)": 355.5, "CCSD(T)": 351.9}, {"member": "Si(GeH3)(NMe2)3 (X = GeH3, germyl)", "note": "It's within the check.", "ωB97M-V": 315.0, "PBE0-D3(BJ)": 303.5, "r²SCAN-D4": 287.8, "ωB97M(2)": 316.5, "CCSD(T)": 315.9}, {"member": "SiF(NMe2)3 (X = F)", "note": "It's within the check.", "ωB97M-V": 686.5, "PBE0-D3(BJ)": 653.4, "r²SCAN-D4": 660.7, "ωB97M(2)": 678.6, "CCSD(T)": 681.4}, {"member": "SiCl(NMe2)3 (X = Cl)", "note": "It's within the check.", "ωB97M-V": 508.2, "PBE0-D3(BJ)": 485.8, "r²SCAN-D4": 481.4, "ωB97M(2)": 499.9, "CCSD(T)": 492.7}, {"member": "SiBr(NMe2)3 (X = Br)", "note": "It's within the check.", "ωB97M-V": 426.4, "PBE0-D3(BJ)": 415.0, "r²SCAN-D4": 409.7, "ωB97M(2)": 429.0, "CCSD(T)": 425.6}, {"member": "SiI(NMe2)3 (X = I)", "note": "It's within the check.", "ωB97M-V": 343.7, "PBE0-D3(BJ)": 337.6, "r²SCAN-D4": 326.9, "ωB97M(2)": 349.8, "CCSD(T)": 346.2}, {"member": "Si(NCO)(NMe2)3 (X = NCO, isocyanato)", "ωB97M-V": 536.5, "PBE0-D3(BJ)": 516.9, "r²SCAN-D4": 503.9, "ωB97M(2)": 536.7, "CCSD(T)": 530.2}, {"member": "Si(NH2)(NMe2)3 (X = NH2, amido)", "ωB97M-V": 473.5, "PBE0-D3(BJ)": 444.7, "r²SCAN-D4": 431.3, "ωB97M(2)": 469.7, "CCSD(T)": 462.6}, {"member": "Si(NHMe)(NMe2)3 (X = NHMe, methylamido)", "ωB97M-V": 445.4, "PBE0-D3(BJ)": 414.7, "r²SCAN-D4": 399.0, "ωB97M(2)": 442.8, "CCSD(T)": 438.5}, {"member": "Si(NHEt)(NMe2)3 (X = NHEt, ethylamido)", "ωB97M-V": 447.3, "PBE0-D3(BJ)": 416.5, "r²SCAN-D4": 400.7, "ωB97M(2)": 444.6, "CCSD(T)": 441.0}, {"member": "Si(NHiPr)(NMe2)3 (X = NHiPr, isopropylamido)", "ωB97M-V": 453.1, "PBE0-D3(BJ)": 421.9, "r²SCAN-D4": 406.2, "ωB97M(2)": 449.9, "CCSD(T)": 445.6}, {"member": "Si(NHtBu)(NMe2)3 (X = NHtBu, tert-butylamido)", "ωB97M-V": 448.7, "PBE0-D3(BJ)": 416.0, "r²SCAN-D4": 399.6, "ωB97M(2)": 443.9, "CCSD(T)": 439.3}, {"member": "Si(NMe2)4 (X = NMe2, dimethylamido)", "ωB97M-V": 422.7, "PBE0-D3(BJ)": 390.5, "r²SCAN-D4": 373.0, "ωB97M(2)": 420.9, "CCSD(T)": 417.8}, {"member": "Si(NMe2)3(NEtMe) (X = NEtMe, ethylmethylamido)", "ωB97M-V": 422.9, "PBE0-D3(BJ)": 390.1, "r²SCAN-D4": 372.3, "ωB97M(2)": 420.5, "CCSD(T)": 418.1}, {"member": "Si(NMe2)3(NEt2) (X = NEt2, diethylamido)", "ωB97M-V": 418.6, "PBE0-D3(BJ)": 385.6, "r²SCAN-D4": 367.1, "ωB97M(2)": 416.0, "CCSD(T)": 414.2}, {"member": "Si(NMe2)3(NiPr2) (X = NiPr2, diisopropylamido)", "ωB97M-V": 404.5, "PBE0-D3(BJ)": 369.2, "r²SCAN-D4": 348.7, "ωB97M(2)": 398.5, "CCSD(T)": 395.6}, {"member": "Si(NMe2)3(NC4H8) (X = NC4H8, pyrrolidino)", "ωB97M-V": 417.8, "PBE0-D3(BJ)": 384.8, "r²SCAN-D4": 366.3, "ωB97M(2)": 416.0, "CCSD(T)": 412.7}, {"member": "Si(NMe2)3(NSi2H6) (X = NSi2H6, disilylamido)", "ωB97M-V": 512.6, "PBE0-D3(BJ)": 482.0, "r²SCAN-D4": 462.1, "ωB97M(2)": 510.2, "CCSD(T)": 507.0}, {"member": "Si(NMe2)3(hmds) (X = hmds, bis(trimethylsilyl)amido)", "ωB97M-V": 491.3, "PBE0-D3(BJ)": 456.0, "r²SCAN-D4": 434.0, "ωB97M(2)": 483.5}, {"member": "Si(NMe2)3(OH) (X = OH, hydroxo)", "ωB97M-V": 565.2, "PBE0-D3(BJ)": 533.9, "r²SCAN-D4": 531.1, "ωB97M(2)": 561.8, "CCSD(T)": 559.7}, {"member": "Si(NMe2)3(OMe) (X = OMe, methoxo)", "ωB97M-V": 509.4, "PBE0-D3(BJ)": 473.2, "r²SCAN-D4": 466.4, "ωB97M(2)": 508.6, "CCSD(T)": 511.5}, {"member": "Si(NMe2)3(OEt) (X = OEt, ethoxo)", "ωB97M-V": 511.1, "PBE0-D3(BJ)": 474.4, "r²SCAN-D4": 467.0, "ωB97M(2)": 510.5, "CCSD(T)": 514.3}, {"member": "Si(NMe2)3(OiPr) (X = OiPr, isopropoxo)", "ωB97M-V": 521.4, "PBE0-D3(BJ)": 484.4, "r²SCAN-D4": 476.4, "ωB97M(2)": 519.2, "CCSD(T)": 521.7}, {"member": "Si(NMe2)3(OtBu) (X = OtBu, tert-butoxo)", "ωB97M-V": 518.1, "PBE0-D3(BJ)": 480.3, "r²SCAN-D4": 471.9, "ωB97M(2)": 513.9, "CCSD(T)": 516.6}, {"member": "Si(NMe2)3(OCH2CF3) (X = OCH2CF3, 2,2,2-trifluoroethoxo)", "ωB97M-V": 525.5, "PBE0-D3(BJ)": 487.3, "r²SCAN-D4": 480.7, "ωB97M(2)": 524.1, "CCSD(T)": 527.2}, {"member": "Si(NMe2)3(OPh) (X = OPh, phenoxo)", "ωB97M-V": 451.1, "PBE0-D3(BJ)": 417.8, "r²SCAN-D4": 406.4, "ωB97M(2)": 448.1, "CCSD(T)": 445.7}, {"member": "Si(NMe2)3(OSiH3) (X = OSiH3, siloxo)", "ωB97M-V": 589.3, "PBE0-D3(BJ)": 556.4, "r²SCAN-D4": 548.1, "ωB97M(2)": 587.9, "CCSD(T)": 590.8}, {"member": "Si(NMe2)3(OSiMe3) (X = OSiMe3, trimethylsiloxo)", "ωB97M-V": 594.3, "PBE0-D3(BJ)": 560.5, "r²SCAN-D4": 550.2, "ωB97M(2)": 591.0, "CCSD(T)": 595.0}, {"member": "Si(NMe2)3(SH) (X = SH, sulfanyl)", "ωB97M-V": 408.2, "PBE0-D3(BJ)": 390.0, "r²SCAN-D4": 378.6, "ωB97M(2)": 403.8, "CCSD(T)": 396.8}, {"member": "Si(NMe2)3(SMe) (X = SMe, methanethiolato)", "ωB97M-V": 385.8, "PBE0-D3(BJ)": 365.4, "r²SCAN-D4": 352.9, "ωB97M(2)": 382.7, "CCSD(T)": 377.7}, {"member": "Si(NMe2)3(StBu) (X = StBu, tert-butanethiolato)", "ωB97M-V": 387.4, "PBE0-D3(BJ)": 365.9, "r²SCAN-D4": 353.0, "ωB97M(2)": 382.8, "CCSD(T)": 377.7}, {"member": "Si(NMe2)3(O2CH) (X = O2CH, formato)", "note": "CCSD(T) is unsure for O2CH, whose T1 diagnostic is 0.050. The DFT code warned of O2CH in CCSD(T) (other roots, reference not lowest), so that method's value is less sure.", "ωB97M-V": 542.1, "PBE0-D3(BJ)": 495.4, "r²SCAN-D4": 472.6, "ωB97M(2)": 533.4, "CCSD(T)": 536.6}, {"member": "Si(NMe2)3(OAc) (X = OAc, acetato)", "note": "The DFT code warned of OAc in CCSD(T) (other roots, reference not lowest), so that method's value is less sure.", "ωB97M-V": 536.6, "PBE0-D3(BJ)": 490.1, "r²SCAN-D4": 469.7, "ωB97M(2)": 525.3, "CCSD(T)": 526.9}, {"member": "Si(NMe2)3(acac) (X = acac, acetylacetonato)", "ωB97M-V": 433.5, "PBE0-D3(BJ)": 405.0, "r²SCAN-D4": 395.2, "ωB97M(2)": 429.0, "CCSD(T)": 427.7}, {"member": "Si(NMe2)3(hfac) (X = hfac, hexafluoroacetylacetonato)", "ωB97M-V": 477.9, "PBE0-D3(BJ)": 444.3, "r²SCAN-D4": 437.0, "ωB97M(2)": 472.3}, {"member": "Si(NMe2)3(Me-amd) (X = Me-amd, N,N'-dimethylacetamidinato)", "note": "The DFT code warned of Me-amd in CCSD(T) (reference not lowest), so that method's value is less sure.", "ωB97M-V": 423.4, "PBE0-D3(BJ)": 390.0, "r²SCAN-D4": 372.9, "ωB97M(2)": 422.0, "CCSD(T)": 416.9}, {"member": "Si(NMe2)3(iPr-amd) (X = iPr-amd, N,N'-diisopropylacetamidinato)", "ωB97M-V": 415.6, "PBE0-D3(BJ)": 380.8, "r²SCAN-D4": 361.8, "ωB97M(2)": 410.5}, {"member": "Si(NMe2)3(dmae) (X = dmae, 2-dimethylaminoethoxo)", "ωB97M-V": 510.4, "PBE0-D3(BJ)": 463.9, "r²SCAN-D4": 442.8, "ωB97M(2)": 506.6, "CCSD(T)": 513.0}, {"member": "Si(NMe2)3(dmp) (X = dmp, 3-dimethylaminopropyl)", "ωB97M-V": 385.1, "PBE0-D3(BJ)": 356.0, "r²SCAN-D4": 335.7, "ωB97M(2)": 381.7, "CCSD(T)": 375.8}], "agreement": {"margin": 4.0, "all methods": {"on_each_member's_sign": {"agree": 57, "disagree": 0}, "on_each_pair's_order": {"agree": 1449, "disagree": 42, "too_close_to_tell": 105}}, "PBE0-D3(BJ) against ωB97M-V": {"on_each_member's_sign": {"agree": 57, "disagree": 0}, "on_each_pair's_order": {"agree": 1490, "disagree": 11, "too_close_to_tell": 95}, "mean_difference": -29.9, "mean_absolute_difference_as_percent_of_the_mean_size": 6.8, "mean_absolute_difference_in_changes_between_members_as_percent_of_their_mean_size": 9.9}, "r²SCAN-D4 against ωB97M-V": {"on_each_member's_sign": {"agree": 57, "disagree": 0}, "on_each_pair's_order": {"agree": 1468, "disagree": 31, "too_close_to_tell": 97}, "mean_difference": -44.9, "mean_absolute_difference_as_percent_of_the_mean_size": 10.2, "mean_absolute_difference_in_changes_between_members_as_percent_of_their_mean_size": 13.4}, "ωB97M(2) against ωB97M-V": {"on_each_member's_sign": {"agree": 57, "disagree": 0}, "on_each_pair's_order": {"agree": 1517, "disagree": 1, "too_close_to_tell": 78}, "mean_difference": -3.43, "mean_absolute_difference_as_percent_of_the_mean_size": 0.9, "mean_absolute_difference_in_changes_between_members_as_percent_of_their_mean_size": 3.5}, "CCSD(T) against ωB97M-V": {"on_each_member's_sign": {"agree": 54, "disagree": 0}, "on_each_pair's_order": {"agree": 1356, "disagree": 1, "too_close_to_tell": 74}, "mean_difference": -6.21, "mean_absolute_difference_as_percent_of_the_mean_size": 1.6, "mean_absolute_difference_in_changes_between_members_as_percent_of_their_mean_size": 5.6}}}, {"quantity": "the length of the bond that breaks, in Å", "methods_and_checks": ["Relaxed in PBE0-D3(BJ), in the DFT code. On 33 measured gas-phase bond lengths, PBE0-D3(BJ) is off by a mean of 0.009 Å (0.5%), and passes the marks that were set beforehand."], "members": [{"member": "SiH(NMe2)3 (X = H)", "PBE0-D3(BJ)": 1.49}, {"member": "SiMe(NMe2)3 (X = Me)", "PBE0-D3(BJ)": 1.869}, {"member": "SiEt(NMe2)3 (X = Et)", "PBE0-D3(BJ)": 1.876}, {"member": "Si(nPr)(NMe2)3 (X = nPr, propyl)", "PBE0-D3(BJ)": 1.876}, {"member": "Si(iPr)(NMe2)3 (X = iPr, isopropyl)", "PBE0-D3(BJ)": 1.888}, {"member": "Si(nBu)(NMe2)3 (X = nBu, butyl)", "PBE0-D3(BJ)": 1.875}, {"member": "Si(iBu)(NMe2)3 (X = iBu, isobutyl)", "PBE0-D3(BJ)": 1.878}, {"member": "Si(tBu)(NMe2)3 (X = tBu, tert-butyl)", "PBE0-D3(BJ)": 1.918}, {"member": "Si(CH2tBu)(NMe2)3 (X = CH2tBu, neopentyl)", "PBE0-D3(BJ)": 1.887}, {"member": "Si(CH2SiMe3)(NMe2)3 (X = CH2SiMe3, trimethylsilylmethyl)", "PBE0-D3(BJ)": 1.867}, {"member": "Si(CH2Ph)(NMe2)3 (X = CH2Ph, benzyl)", "PBE0-D3(BJ)": 1.892}, {"member": "Si(CF3)(NMe2)3 (X = CF3, trifluoromethyl)", "PBE0-D3(BJ)": 1.959}, {"member": "Si(vinyl)(NMe2)3 (X = vinyl, vinyl)", "PBE0-D3(BJ)": 1.865}, {"member": "SiPh(NMe2)3 (X = Ph)", "PBE0-D3(BJ)": 1.875}, {"member": "Si(SiH3)(NMe2)3 (X = SiH3, silyl)", "PBE0-D3(BJ)": 2.357}, {"member": "Si(SiMe3)(NMe2)3 (X = SiMe3, trimethylsilyl)", "PBE0-D3(BJ)": 2.36}, {"member": "Si(SiCl3)(NMe2)3 (X = SiCl3, trichlorosilyl)", "PBE0-D3(BJ)": 2.371}, {"member": "Si(GeH3)(NMe2)3 (X = GeH3, germyl)", "PBE0-D3(BJ)": 2.39}, {"member": "SiF(NMe2)3 (X = F)", "PBE0-D3(BJ)": 1.608}, {"member": "SiCl(NMe2)3 (X = Cl)", "PBE0-D3(BJ)": 2.093}, {"member": "SiBr(NMe2)3 (X = Br)", "PBE0-D3(BJ)": 2.273}, {"member": "SiI(NMe2)3 (X = I)", "PBE0-D3(BJ)": 2.524}, {"member": "Si(NCO)(NMe2)3 (X = NCO, isocyanato)", "PBE0-D3(BJ)": 1.735}, {"member": "Si(NH2)(NMe2)3 (X = NH2, amido)", "PBE0-D3(BJ)": 1.719}, {"member": "Si(NHMe)(NMe2)3 (X = NHMe, methylamido)", "PBE0-D3(BJ)": 1.715}, {"member": "Si(NHEt)(NMe2)3 (X = NHEt, ethylamido)", "PBE0-D3(BJ)": 1.716}, {"member": "Si(NHiPr)(NMe2)3 (X = NHiPr, isopropylamido)", "PBE0-D3(BJ)": 1.715}, {"member": "Si(NHtBu)(NMe2)3 (X = NHtBu, tert-butylamido)", "PBE0-D3(BJ)": 1.716}, {"member": "Si(NMe2)4 (X = NMe2, dimethylamido)", "PBE0-D3(BJ)": 1.72}, {"member": "Si(NMe2)3(NEtMe) (X = NEtMe, ethylmethylamido)", "PBE0-D3(BJ)": 1.72}, {"member": "Si(NMe2)3(NEt2) (X = NEt2, diethylamido)", "PBE0-D3(BJ)": 1.725}, {"member": "Si(NMe2)3(NiPr2) (X = NiPr2, diisopropylamido)", "PBE0-D3(BJ)": 1.732}, {"member": "Si(NMe2)3(NC4H8) (X = NC4H8, pyrrolidino)", "PBE0-D3(BJ)": 1.714}, {"member": "Si(NMe2)3(NSi2H6) (X = NSi2H6, disilylamido)", "PBE0-D3(BJ)": 1.737}, {"member": "Si(NMe2)3(hmds) (X = hmds, bis(trimethylsilyl)amido)", "PBE0-D3(BJ)": 1.738}, {"member": "Si(NMe2)3(OH) (X = OH, hydroxo)", "PBE0-D3(BJ)": 1.655}, {"member": "Si(NMe2)3(OMe) (X = OMe, methoxo)", "PBE0-D3(BJ)": 1.649}, {"member": "Si(NMe2)3(OEt) (X = OEt, ethoxo)", "PBE0-D3(BJ)": 1.647}, {"member": "Si(NMe2)3(OiPr) (X = OiPr, isopropoxo)", "PBE0-D3(BJ)": 1.646}, {"member": "Si(NMe2)3(OtBu) (X = OtBu, tert-butoxo)", "PBE0-D3(BJ)": 1.639}, {"member": "Si(NMe2)3(OCH2CF3) (X = OCH2CF3, 2,2,2-trifluoroethoxo)", "PBE0-D3(BJ)": 1.663}, {"member": "Si(NMe2)3(OPh) (X = OPh, phenoxo)", "PBE0-D3(BJ)": 1.666}, {"member": "Si(NMe2)3(OSiH3) (X = OSiH3, siloxo)", "PBE0-D3(BJ)": 1.648}, {"member": "Si(NMe2)3(OSiMe3) (X = OSiMe3, trimethylsiloxo)", "PBE0-D3(BJ)": 1.634}, {"member": "Si(NMe2)3(SH) (X = SH, sulfanyl)", "PBE0-D3(BJ)": 2.162}, {"member": "Si(NMe2)3(SMe) (X = SMe, methanethiolato)", "PBE0-D3(BJ)": 2.15}, {"member": "Si(NMe2)3(StBu) (X = StBu, tert-butanethiolato)", "PBE0-D3(BJ)": 2.15}]}]}